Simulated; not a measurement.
{"formula": "Li2PtAl", "space_group": "F-43m", "property": "plasma frequency and Fermi velocity", "method": {"name": "r²SCAN", "program": "The DFT code and BoltzTraP2 26.3.1", "known_error": "In our tests on 28 metals, its plasma frequencies missed the measured ones by 13% in the median and were mostly too high, most of all in the magnets Fe and FeSn, at 1.7 and 2.6 times the measured."}, "notes": ["BoltzTraP2 interpolated the bands from 145 irreducible k-points. The sums over the Fermi surface are at 300 K, without spin–orbit coupling. The plasma frequency is Drude's, unscreened. All electrons are taken to have one mean free path λ, which isn't calculated. Correlations that make electrons heavier are left out."], "structure": {"cell": {"a": 6.012}, "sites": [["Li", "4a", 0, 0, 0], ["Li", "4c", 0.25, 0.25, 0.25], ["Pt", "4b", 0.5, 0.5, 0.5], ["Al", "4d", 0.75, 0.75, 0.75]], "relaxed_in": "r²SCAN", "starting_structure": "a measured one from the Crystallography Open Database"}, "values": {"plasma_frequency_eV": 7.57, "rms_fermi_velocity_1e5_m_per_s": 9.48, "resistivity_times_mean_free_path_1e-16_ohm_m2": 8.6}, "ground_state": {"method": "r²SCAN", "program": "dft", "energy_above_hull_meV_per_atom": 0, "magnetic_order": "none"}, "run_times": {"this_property": ["r²SCAN single point with band energies, 3 runs (4 atoms, 9×9×9 k-mesh): from 4 s (bands at 56 k-points) to 8 s (bands at 320 k-points) on 4 vCPUs (AMD EPYC), summing to 16 s.", "BoltzTraP2, band interpolation and Boltzmann transport, 2 runs (4 atoms, 3 bands): 7 s (56 irreducible k-points) and 7 s (145 irreducible k-points) on 4 vCPUs (AMD EPYC).", "Together these used 2.0 vCPU-minutes."]}}